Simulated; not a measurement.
{"formula": "AgCdInS3", "space_group": "Cm", "property": "a calculation that gave no result", "of": {"calculation": "a switching path"}, "method": {"name": "a switching path, for the crystal as relaxed in r²SCAN+rVV10", "program": "The DFT code for the ground state"}, "notes": ["The remaining notes are on the crystal's structure and ground state.", "r²SCAN+rVV10 puts Cu's and Ag's filled d levels too high, so such a compound's gap is typically 0.6 to 1.1 eV too narrow, and can close."], "structure": {"cell": {"a": 13.647, "b": 4.076, "c": 5.87, "beta": 115.59}, "sites": [["Ag", "2a", 0, 0, 0], ["Cd", "2a", 0.3358, 0, 0.3373], ["In", "2a", 0.6627, 0, 0.6511], ["S", "2a", 0.167, 0, 0.9073], ["S", "2a", 0.5004, 0, 0.2547], ["S", "2a", 0.829, 0, 0.5848]], "relaxed_in": "r²SCAN+rVV10", "starting_structure": "a calculated one, made by putting other elements into a structure from the Materials Project or the Crystallography Open Database and relaxing it with the learned potential PET-OMat"}, "ground_state": {"method": "r²SCAN+rVV10", "program": "dft", "energy_above_hull_meV_per_atom": 20, "magnetic_order": "none"}, "notes_on_the_results": {"notes": ["The polarisation would be the change from a reference, a non-polar structure halfway to the reversed crystal, and each one that DFT was given couldn't be relaxed, or changed too far as it relaxed. The search found only far references, which take a large shear, or a shift of over 1.2 Å for some atom or 0.56 Å as a root mean square. A real crystal may well not switch by so long a route. Of four far references that were found, DFT was given only the nearest two."]}, "run_times": {"this_calculation": ["The learned potential PET-OMat, screening of polarisation-switching paths (6 atoms, 4 paths): 18 s on 4 vCPUs (AMD EPYC).", "r²SCAN+rVV10 relaxation, 5 runs (6 atoms): from 16 s (144 k-points, 6 steps) to 47 s (648 k-points, 4 steps) on 16 vCPUs (Intel Xeon), summing to 2.3 min.", "r²SCAN+rVV10 single point (6 atoms, 294 k-points): 11 s on 16 vCPUs (Intel Xeon).", "Together these used 41 vCPU-minutes."]}}